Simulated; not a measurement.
{"film": "amorphous In–Ga–Zn oxide (In:Ga:Zn = 2:1:2)", "defect": "an oxygen vacancy", "method": "Plane-wave PAW DFT in VASP 6.6.1, with the potentials In_d, Ga_d_GW, Zn, O and H, at 450 eV, in a periodic amorphous cell of about 72 metal atoms, made self-consistent at the one k-point (¼, ¼, ¼). Each run begins with a rough one in PBEsol, which in a charged cell gives a BRMIX warning, as it starts from neutral atoms. Every run is a single point at a structure that r²SCAN relaxed in our DFT code, in a cell that a learned potential had quenched. A defect's structure is a minimum from a search about one site. It needn't be the lowest there, nor its charge the stable one. The cell has one defect for about 100 O, and a uniform background cancels any charge. Its O are matched to the perfect film's by the least movement, which also names any vacant site, and a distance from the defect is from the nearest of that site and its H. r²SCAN and LAK are meta-GGAs, and HSE06 is a screened hybrid. A hyperfine coupling, as ESR or ENDOR sees it, is between the cell's one unpaired electron and a nucleus, with the atoms at rest, scalar relativity and no spin–orbit coupling. It has an isotropic (Fermi contact) part and a dipolar one, and its principal values include both. The core's polarisation is included for O, and left out for the metals. The nuclear g-factors are 5.586 for ¹H, −0.758 for ¹⁷O, 1.231 for ¹¹⁵In, 1.344 for ⁶⁹Ga and 0.350 for ⁶⁷Zn, from PySCF's table. An atom's spin is that within its own sphere, so the atoms' spins add up to less than one, and H's small sphere holds only about 37% of a neutral H atom's. The spread is the share of the atoms over which the spin lies, by the participation ratio of their spins' sizes. The pattern's standard deviation is that in field of all the ESR lines together, resolved splittings included, from the couplings of all the cell's In, Ga and H, taken as those isotopes, over all directions, at a g of 2 and in a much greater field. It isn't one line's width, and where one nucleus gives most of it, ESR may see separate lines. In, Ga and Zn count as bonded to O within 2.65, 2.35 and 2.5 Å, and to H within 2.45, 2.2 and 2.25, and H to O within 1.3.", "film's_making": "The film is modelled by 7 cubic, periodic and stoichiometric cells of 161 atoms, with no surface and no hydrogen of their own. A learned potential cooled each from a melt, at 10 K/ps from 1,900 to 700 K, at no pressure. 1 more of this film's cells was dropped for beginning to crystallise. r²SCAN relaxed the cells to zero pressure, though a cube keeps a shear stress of about 1 GPa, and aged them: it put a vacancy (neutral, and +2) or a proton at each O, or a hydride beside each metal atom, relaxed, undid that and relaxed again, and kept any form that was over 0.04 eV lower with no O–O or metal–metal bond. A wider search can still find lower ones. A sputtered or ALD film isn't made so, and its structure may differ.", "known_errors": "Such a form is almost never the stable one, and many sites have none. Of about 2,100, 99% lay over the mean of the two neighbouring charges in HSE06, and a neutral H atom by 1.7 to 3.2 eV. In eight small radicals in r²SCAN, each element's largest principal values were on average within 3% of those of PySCF with all electrons. In another, whose spin lies in a p orbital of O, r²SCAN's isotropic part there was 50% too large, and HSE06's 4%. At a Zn with spin in its d shell, the core's term that is left out can exceed the isotropic coupling. In six defects' cells in r²SCAN, four k-points moved the largest isotropic coupling by at most 3%, though in three the gap closed, so a larger cell, which wasn't tried, might not hold the electron so. LAK's and HSE06's values are at r²SCAN's structure, and would differ at their own. No second code has repeated a film.", "lab_check": "Against the largest principal values at ten nuclei, of interstitial Zn in ZnSe, H in CaF₂, muonium in MgO and the radicals ZnH, GaO and InO, HSE06's median miss was 5%, with eight within 30%, which passes our bars of 15% and three quarters. r²SCAN's was 5%, and LAK's 6%. But the only Ga and In among them, in GaO and InO, were 46 and 68% too small in HSE06, 30 and 44% in r²SCAN, and 10 and 12% in LAK. We found no measured coupling of a vacancy, or in a film.", "series": "Hyperfine couplings: oxygen vacancies in amorphous In–Ga–Zn oxide (In:Ga:Zn = 2:1:2)", "cell": {"name": "cell 5, site 157", "atoms_with_no_defect": "In28 Ga14 Zn28 O91", "side_Å": 12.76, "film's_density_g/cm³": 6.03}, "charge": "+1", "metals_about_the_vacant_site_in_the_perfect_film": "InGaZn", "atoms_within_4_Å_of_the_defect_or_described_below,_by_their_numbers_in_this_cell,_xyz_in_Å": "the vacant site: 0.00 0.00 0.00; Ga 32: -0.44 0.38 -1.57; Zn 47: 0.90 1.72 0.54; In 12: 1.68 -1.17 0.25; O 137: -1.73 1.60 -1.07; O 103: 1.12 -1.68 -1.76; O 138: 0.69 -2.00 1.82; O 78: 1.28 1.07 2.29; O 151: -1.43 -0.93 -2.48; O 106: 2.04 2.22 -0.83; O 97: 0.33 1.06 -3.09; In 9: 0.37 -0.56 3.28; O 102: -0.30 3.20 1.00; Zn 42: -2.21 2.52 0.58; Ga 35: -0.52 -2.64 -2.17; O 76: -3.28 -0.76 0.78; O 98: -1.66 -1.41 2.75; O 107: 3.59 -0.49 0.40; In 13: -2.30 -2.73 1.13; O 74: -1.84 -3.13 -0.95; Ga 39: -2.96 -0.06 2.45; In 23: 2.92 2.14 2.99", "about_this_form": ["This form is a minimum in r²SCAN, but not in HSE06. Relaxing it in HSE06 in our DFT code led to another structure, with a move of 0.6 Å and a formation energy about 0.1 eV lower. All values here, HSE06's included, are at r²SCAN's structure.", "A wider search in r²SCAN has since found a lower form at this site and charge."], "electrons": "one more than O²⁻, OH⁻, H⁻ and H₂ need", "spin's_spread": {"r²SCAN": 0.067, "LAK": 0.065, "HSE06": 0.059}, "atom_with_the_most_spin_in_its_sphere": {"r²SCAN": "Ga 32", "LAK": "Ga 32", "HSE06": "Ga 32"}, "nuclei,_which_are_any_H_and_the_atoms_with_the_most_spin_or_contact_density": [{"nucleus": "⁶⁹Ga of atom 32", "neighbours": "O at 1.83, 1.85 and 1.88 Å; nearest metal Zn at 2.83 Å", "from_the_defect_Å": 1.68, "in_the_perfect_film": "O at 1.80, 1.83, 1.83 and 1.90 Å; nearest metal Zn at 2.95 Å", "moved_from_there_Å": 0.25, "spin_in_s,_p_and_d": {"r²SCAN": "0.060 0.083 0.007", "LAK": "0.061 0.084 0.006", "HSE06": "0.062 0.086 0.009"}, "isotropic_coupling_MHz": {"r²SCAN": 1129, "LAK": 1168, "HSE06": 1156}, "principal_values_MHz": {"r²SCAN": [1076, 1076, 1236], "LAK": [1110, 1111, 1284], "HSE06": [1100, 1101, 1268]}}, {"nucleus": "¹⁷O of atom 103", "neighbours_(and_how_many_O_each_metal_has)": "Ga at 1.95 Å (5 O), Zn at 2.08 Å (4 O), In at 2.15 Å (4 O), In at 2.46 Å (6 O)", "from_the_defect_Å": 2.68, "in_the_perfect_film": "Ga at 1.87 Å (4 O), Zn at 2.04 Å (4 O), In at 2.14 Å (5 O), In at 2.38 Å (6 O)", "moved_from_there_Å": 0.34, "spin_in_s,_p_and_d": {"r²SCAN": "0.006 0.080 0.000", "LAK": "0.006 0.082 0.000", "HSE06": "0.007 0.080 0.000"}, "isotropic_coupling_MHz": {"r²SCAN": -52.5, "LAK": -56.0, "HSE06": -54.4}, "principal_values_MHz": {"r²SCAN": [-36.6, -37.1, -83.7], "LAK": [-40.8, -41.3, -85.9], "HSE06": [-38.0, -38.6, -86.6]}}, {"nucleus": "¹⁷O of atom 106", "neighbours_(and_how_many_O_each_metal_has)": "Zn at 1.86 Å (3 O), Ga at 1.94 Å (6 O), In at 2.14 Å (5 O)", "from_the_defect_Å": 3.13, "in_the_perfect_film": "Ga at 1.86 Å (5 O), Zn at 1.91 Å (4 O), In at 2.17 Å (5 O)", "moved_from_there_Å": 0.06, "spin_in_s,_p_and_d": {"r²SCAN": "0.003 0.062 0.000", "LAK": "0.004 0.061 0.000", "HSE06": "0.004 0.058 0.000"}, "isotropic_coupling_MHz": {"r²SCAN": -29.1, "LAK": -32.9, "HSE06": -28.6}, "principal_values_MHz": {"r²SCAN": [-16.9, -17.2, -53.1], "LAK": [-21.7, -21.8, -55.1], "HSE06": [-17.0, -17.4, -51.4]}}, {"nucleus": "⁶⁷Zn of atom 47", "neighbours": "O at 1.86, 1.90 and 1.97 Å; nearest metal Ga at 2.83 Å", "from_the_defect_Å": 2.01, "in_the_perfect_film": "O at 1.91, 1.92, 1.96 and 2.00 Å; nearest metal Ga at 2.95 Å", "moved_from_there_Å": 0.17, "spin_in_s,_p_and_d": {"r²SCAN": "0.004 0.026 0.024", "LAK": "0.003 0.027 0.023", "HSE06": "0.006 0.028 0.020"}, "isotropic_coupling_MHz": {"r²SCAN": 13.3, "LAK": 8.2, "HSE06": 20.0}, "principal_values_MHz": {"r²SCAN": [3.1, 10.1, 26.6], "LAK": [-2.3, 4.4, 22.5], "HSE06": [10.4, 16.1, 33.6]}}, {"nucleus": "¹¹⁵In of atom 12", "neighbours": "O at 2.03, 2.03, 2.15 and 2.24 Å; nearest metal Zn at 3.01 Å", "from_the_defect_Å": 2.07, "in_the_perfect_film": "O at 2.04, 2.04, 2.10, 2.14 and 2.29 Å; nearest metal Zn at 3.17 Å", "moved_from_there_Å": 0.41, "spin_in_s,_p_and_d": {"r²SCAN": "0.006 0.018 0.011", "LAK": "0.004 0.019 0.011", "HSE06": "0.008 0.021 0.011"}, "isotropic_coupling_MHz": {"r²SCAN": 161, "LAK": 115, "HSE06": 209}, "principal_values_MHz": {"r²SCAN": [130, 133, 219], "LAK": [81, 85, 178], "HSE06": [174, 177, 277]}}, {"nucleus": "¹¹⁵In of atom 23", "neighbours": "O at 2.08, 2.09, 2.10 and 2.10 Å; nearest metal Zn at 3.19 Å", "from_the_defect_Å": 4.7, "in_the_perfect_film": "O at 2.04, 2.09, 2.09 and 2.10 Å; nearest metal Zn at 3.18 Å", "moved_from_there_Å": 0.1, "spin_in_s,_p_and_d": {"r²SCAN": "0.002 0.001 0.001", "LAK": "0.002 0.001 0.001", "HSE06": "0.002 0.001 0.001"}, "isotropic_coupling_MHz": {"r²SCAN": 50.5, "LAK": 42.9, "HSE06": 45.1}, "principal_values_MHz": {"r²SCAN": [48.5, 48.6, 54.5], "LAK": [40.7, 40.9, 47.1], "HSE06": [43.1, 43.3, 49.0]}}], "ESR_pattern's_standard_deviation_mT": {"whole": {"r²SCAN": 48.9, "LAK": 48.9, "HSE06": 51.7}, "without_the_nucleus_that_adds_most": {"r²SCAN": 18.6, "LAK": 14.3, "HSE06": 23.1}}, "run_times": ["r²SCAN single point with spin, and hyperfine couplings, in VASP (160 atoms): 2,228 s on 16 vCPUs (AMD EPYC).", "LAK single point with spin, and hyperfine couplings, in VASP (160 atoms): 2,065 s on 16 vCPUs (AMD EPYC).", "HSE06 single point with spin, and hyperfine couplings, in VASP (160 atoms): 4,245 s on 32 vCPUs (Intel Xeon)."]}